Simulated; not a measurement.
{"formula": "ZnGa2S4", "space_group": "I-4", "property": "band gap", "method": {"name": "HSE06, without phonons or spin–orbit coupling, but for the values that name the coupling", "program": "dft", "known_error": "In our tests on 150 semiconductors to which it gave 1 to 4 eV, HSE06 missed the measured gap by 0.3 eV on average, and was up to about 1 eV too narrow in ionic ones."}, "structure": {"cell": {"a": 5.312, "c": 10.394}, "sites": [["Zn", "2a", 0, 0, 0], ["Ga", "2b", 0, 0, 0.5], ["Ga", "2c", 0, 0.5, 0.25], ["S", "8g", 0.241, 0.2503, 0.6301]], "relaxed_in": "r²SCAN", "starting_structure": "a calculated one from the Materials Project"}, "values": {"band_gap_eV": 3.55, "gap_type": "direct", "valence_top_at": "Γ", "conduction_bottom_at": "Γ", "least_direct_gap_eV": 3.55, "band_gap_with_spin_orbit_eV": 3.52}, "ground_state": {"method": "r²SCAN", "program": "dft", "energy_above_hull_meV_per_atom": 0, "band_gap_eV": 2.93, "magnetic_order": "none"}, "notes_on_the_results": {"notes": ["The gap with spin–orbit coupling is HSE06's, less the 0.03 eV that the coupling takes from the gap in r²SCAN on this structure."]}, "run_times": {"this_property": ["HSE06 single point with band energies (7 atoms, 75 k-points, bands at 3 k-points): 30 s on 16 vCPUs (AMD EPYC).", "r²SCAN+SOC single point with band energies (7 atoms, 75 k-points, with a search for the band edges): 32 s on 16 vCPUs (Intel Xeon).", "Together these used 17 vCPU-minutes.", "Of these, the runs added for a study of the band edges with spin–orbit coupling used 8.5 vCPU-minutes."]}}